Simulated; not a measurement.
{"formula": "Ca5Mg3", "space_group": "I4/mcm", "property": "optical response and colour of a metal", "method": {"name": "r²SCAN", "program": "dft", "known_error": "In our tests on 21 metals, its reflectance near 633 nm missed the measured one by 4 percentage points in the median, but by 19 to 28 in copper, TiN and AuAl₂, and in an earlier test by 38 in VN."}, "notes": ["The spectrum is that of independent particles, without local fields or spin–orbit coupling. The free electrons' damping isn't calculated, but taken as 0.1 eV. The transitions between bands are smeared by 0.1 eV, and their lifetimes, which would smooth peaks and dips, are left out.", "A reflectance is a flat surface's at normal incidence, and the colour is that of its mirror reflection in daylight. They and ε are means over polarisations. The film is free-standing and has that mean ε, and the sunlight is AM1.5G. The sphere is far smaller than the wavelength, and a value for a range is a mean over photon energy.", "The lowest plasmon is taken as the first energy at which ε₁ rises through zero with an ε₂ under 2, or under 5 if that zero is sharp. The strongest peak of energy loss can lie far higher. Over 8 eV ε₁ often grazes zero, so the plasmon can be many eV wide, and another zero could have counted. Its energy hasn't been tested against measurement."], "caution": "The crystal's structure or ground state is in some doubt; see the notes after the results.", "values": {"unscreened_plasma_energy_of_free_electrons_eV": 3.76, "least_unscreened_plasma_energy_over_polarisations_eV": 3.68, "polarisation_of_plasmon_and_onset": "none, as they are those of the mean ε", "lowest_plasmon_eV": 9.27, "interband_onset_eV": null, "reflectance_percent": {"450 nm": 75, "550 nm": 83, "633 nm": 85, "650 nm": 85}, "permittivity_at_633_nm": {"ε1": -11, "ε2": 3.6}, "interband_ε2": {"0.5 eV": 89, "0.75 eV": 33, "1 eV": 18, "1.25 eV": 11, "1.5 eV": 7.0, "2 eV": 3.2, "3 eV": 1.6, "5 eV": 3.1}, "plasmonic_quality_−ε1/ε2_at_633_nm": 3.1, "colour_CIELAB": {"L*": 93, "a*": -2, "b*": 6, "C*": 7}, "sunlight_absorbed_by_an_opaque_piece_percent": 18, "daylight_through_a_10_nm_film_percent": 63, "width_of_hyperbolic_range_eV": 0.0, "absorption_of_a_small_sphere_in_water_um2_per_um3": {"400 to 700 nm": 78, "700 to 1350 nm": 3.1}, "mean_interband_ε2_from_800_to_2500_nm": 25}, "structure": {"cell": {"a": 8.607, "c": 15.319}, "sites": [["Ca", "4c", 0, 0, 0], ["Ca", "16l", 0.164, 0.664, 0.1508], ["Mg", "4a", 0, 0, 0.25], ["Mg", "8h", 0.3732, 0.8732, 0]], "relaxed_in": "r²SCAN", "starting_structure": "a guess, made by putting other elements into another crystal's structure, and relaxing or resizing it with learned potentials"}, "ground_state": {"method": "r²SCAN", "program": "dft", "energy_above_hull_meV_per_atom": 54, "magnetic_order": "none"}, "notes_on_the_results": {"notes": ["The free electrons' plasma energy is 3.76 eV (3.7 across c and 3.9 along c). With the transitions between bands, the lowest plasmon lies at 9.27 eV, where the mean ε₁ rises through zero and ε₂, with the free electrons' part, is 0.15.", "Up to 8 eV, the mean ε₂ of the transitions between bands has a local peak of 3.1 at 5.1 eV. It is already over 1 at 0.3 eV, the lowest energy that is looked at, so no onset is given. A clear window, in which it stays under 1 just above the plasmon, is looked for only where the plasmon lies under 5 eV.", "At 633 nm, depending on the polarisation, it reflects 86% across c and 81% along c, a contrast of 6 points by the unrounded values.", "Between 0.5 and 5 eV, a small sphere of it in water absorbs with its most prominent peak at 2.82 eV, where its cross-section for each volume is 193 μm² per μm³ and ε is −3.5 + 1.4i for the polarisation that absorbs most. The sphere's plasmon needs ε₁ near −3.5 and a small ε₂.", "The remaining notes are on the crystal's structure and ground state.", "Another structure of this formula, one from Alexandria in space group P4/mmm, lies 36 meV per atom below the crystal."]}, "run_times": {"this_property": ["r²SCAN single point with independent-particle optics (16 atoms, 5×5×5 k-mesh, 284 bands, k·p interpolation between the k-points): 6.4 min on 4 vCPUs (Intel Xeon)."]}}